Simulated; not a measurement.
{"formula": "Co7Rh", "space_group": "P-6m2", "property": "magnetic moments under pressure", "method": {"name": "r²SCAN, from cells of slightly less and more volume with the shape and atoms relaxed, at 0 K", "program": "dft", "known_error": "In our tests of r²SCAN on three strongly magnetic metals, the net moment's fall with pressure was within 12% of the measured one in two of them, but three times too small in YFe₂, and in 29 crystals whose d ln m/d ln V was 1 or more, another meta-GGA found no magnetic order in half, and typically differed by a factor of two in the rest."}, "notes": ["The remaining notes are on the crystal's structure and ground state.", "r²SCAN puts the magnetic metals Cr, Fe and Co too low in energy beside many of their compounds, so one that has been made can seem unstable, most of all where that element is among its competing phases.", "r²SCAN can give a metal moments that are too large, or that the real one lacks, and can choose the wrong order."], "caution": "Some of these results are doubtful; see the notes after them.", "values": {"log_moment_slope_with_log_volume": 0.7, "hydrostatic_bulk_modulus_GPa": 221}, "structure": {"cell": {"a": 5.038, "c": 4.063}, "sites": [["Co", "1a", 0, 0, 0], ["Co", "3j", 0.5046, 0.4954, 0], ["Co", "3k", 0.8331, 0.1669, 0.5], ["Rh", "1d", "1/3", "2/3", 0.5]], "relaxed_in": "r²SCAN", "starting_structure": "a calculated one from the Alexandria database"}, "ground_state": {"method": "r²SCAN", "program": "dft", "energy_above_hull_meV_per_atom": 39, "magnetic_order": "ferromagnetic"}, "notes_on_the_results": {"notes": ["With 2% less and more volume (steps of 0.02 in ln V), and the shape and atoms relaxed, in the same magnetic order, the pressure changes by +4.61 and −4.21 GPa, which is a bulk modulus of 221 GPa. Each 1% of volume changes a by 0.34% and c by 0.32%.", "The integral of the spin density's size, which is 1.96 μB per atom, changes by −1.43% when squeezed and by +1.37% when stretched, so d ln m/d ln V is 0.70. The net moment changes by −0.186 and +0.176 μB per formula unit.", "Its elastic constants didn't settle whether the structure is mechanically stable, and these results are for it with its symmetry kept.", "The remaining notes are on the crystal's structure and ground state.", "The ground state leaves out spin–orbit coupling, which is strong on Rh, and can change or remove the moments, and with them the order and any gap."]}, "run_times": {"this_property": ["r²SCAN relaxation in a fixed cell, 5 runs (8 atoms, 1,200 k-points, spin-polarised): from 14 s (1 step) to 69 s (3 steps) on 16 vCPUs, summing to 2.6 min."]}}